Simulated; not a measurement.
{"formula": "Mg8Ir", "space_group": "I4/mmm", "property": "plasma frequency and Fermi velocity", "method": {"name": "r²SCAN", "program": "The DFT code and BoltzTraP2 26.3.1", "known_error": "In our tests on 28 metals, its plasma frequencies missed the measured ones by 13% in the median and were mostly too high, most of all in the magnets Fe and FeSn, at 1.7 and 2.6 times the measured."}, "notes": ["BoltzTraP2 interpolated the bands from 828 irreducible k-points. The sums over the Fermi surface are at 300 K, without spin–orbit coupling. The plasma frequency is Drude's, unscreened. All electrons are taken to have one mean free path λ, which isn't calculated. Correlations that make electrons heavier are left out."], "structure": {"cell": {"a": 9.539, "c": 3.946}, "sites": [["Mg", "8h", 0.3494, 0.3494, 0], ["Mg", "8i", 0.3232, 0, 0], ["Ir", "2a", 0, 0, 0]], "relaxed_in": "r²SCAN", "starting_structure": "a calculated one from the Alexandria database"}, "values": {"plasma_frequency_eV": 5.27, "rms_fermi_velocity_1e5_m_per_s": 7.96, "resistivity_times_mean_free_path_1e-16_ohm_m2": 14.5, "lowest_plasma_frequency_eV": 5.08, "highest_plasma_frequency_eV": 5.65, "resistivity_times_mean_free_path_along_best_axis_1e-16_ohm_m2": 13.2, "resistivity_times_mean_free_path_along_worst_axis_1e-16_ohm_m2": 15.3}, "ground_state": {"method": "r²SCAN", "program": "dft", "energy_above_hull_meV_per_atom": 91, "magnetic_order": "none"}, "notes_on_the_results": {"notes": ["The plasma frequency is 5.08 eV in the ab plane and 5.65 along c, with a root mean square of 5.27. On their own k-mesh, these sums have 0.33 states per eV and atom at the Fermi level.", "The resistivity times λ is 15.3 × 10⁻¹⁶ Ω m² in the ab plane and 13.2 along c, with a harmonic mean of 14.5."]}, "run_times": {"this_property": ["r²SCAN single point with band energies (9 atoms, 320 k-points, bands at 78 k-points): 11 s on 4 vCPUs (AMD EPYC).", "r²SCAN single point with band energies, 6 runs (9 atoms, 320 k-points): from 6 s (bands at 134 k-points) to 17 s (bands at 828 k-points) on 16 vCPUs (AMD EPYC), summing to 66 s.", "BoltzTraP2, band interpolation and Boltzmann transport, 4 runs (9 atoms, 6 bands): from 10 s (357 irreducible k-points) to 12 s (828 irreducible k-points) on 4 vCPUs (Intel Xeon), summing to 44 s.", "Together these used 21 vCPU-minutes."]}}